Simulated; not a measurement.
{"step": "As–H + H₂O → As–OH + H₂", "site": "a dangling bond on As, backed by one Al, one Ga and one In", "place": "1.0 Å into the In₀.₅Ga₀.₅As from interface 2, the lower As-terminated (001) face of In₀.₅Ga₀.₅As under Al₂O₃", "stack": "Al₂O₃ on As-terminated In₀.₅Ga₀.₅As(001)", "series": ["a molecule that takes the H off one passivated site (at H107, a dangling bond on As, backed by one Al, one Ga and one In) in a stack of Al₂O₃ on As-terminated In₀.₅Ga₀.₅As(001), by the molecule", "the step X–H + H₂O → X–OH + H₂ (X is the site's own atom), at the dangling bonds in a stack of Al₂O₃ on As-terminated In₀.₅Ga₀.₅As(001)"], "model": "The clean cell has 247 atoms and is 11.8 × 11.7 Å in the plane. It repeats 20 Å of In₀.₅Ga₀.₅As and 12 Å of amorphous Al₂O₃, with no vacuum. The cell is a periodic stack of 20 Å of In₀.₅Ga₀.₅As(001), at its own r²SCAN lattice in the plane, and 12 Å of amorphous Al₂O₃, of about 3.2 g/cm³. The alloy is ordered, with In and Ga in alternate planes that are normal to the interface. The channel's two faces have 13 As–Al and 4 As–H bonds, and 4 As–As between their own atoms. The film has just enough oxygen to close every shell. The learned potentials NEP89 and PET-MAD melted the film and cooled it over about 110 ps, with restraints that kept the faces' chosen bonds, the layers and a small dipole, and kept it from crystallising. It was chosen from several such quenches for a clean gap and a weak field in the channel, in r²SCAN. r²SCAN made and undid 12 defects in it, to let it settle, and relaxed its atoms and its period. A real interface has many local structures, and this is only one model. Its faces' As was allowed to bond to the film's metal but not to O, which sets a large dipole. Seven As atoms there are threefold. In HSE06 the film's bands, and probably its defects' levels with them, lie 1.7 eV lower against the channel than on a cation-terminated (001) face, and the barrier for electrons is 1.1 eV in place of 2.8. Measured barriers are nearer the latter.", "method": "Plane-wave PAW DFT in our DFT code, with waves that fade out about a cutoff of 510 eV and end at 561, the one k-point (¼, ¼, ¼) and 0.01 eV of Gaussian smearing. A model of springs sketched routes for this step, with its possible partners and the sides from which they meet. A learned potential followed those, and proposed 3 routes. The meta-GGA r²SCAN took a single point at each one's top, and relaxed the ends of the lowest 2, with all atoms free in a fixed lattice. It ran a climbing-image nudged elastic band of five inner images on 2 of them, and the one with about the lowest top is given, with a preference for the named bonds and for low ends. The screened hybrid HSE06 then relaxed that route's ends and band again. The values in the double range-separated hybrid HISS are single points on HSE06's structures. The values in r²SCAN+rVV10 and the GGA RPBE are single points on r²SCAN's structures. The periodic images of each stage's fitted dipole are removed by this study's own model of layered dielectrics. Every functional's start, top and end were solved with a search for lower electronic states. This is one step at one site of one model, and another mechanism can be lower. The energies have no vibrations, tunnelling or temperature.", "known_errors": "Against 10 measured activation energies of H₂'s reaction with dangling bonds and of the H's loss, with zero-point terms, HSE06 was 0.35 eV off on average (16% of their size). That missed our marks, but beat predicting no change between like cases. The others' mean misses were: HISS 0.36 eV (17%), r²SCAN 0.39 eV (18%). At the Si and Ge of a channel, its barriers counted from H₂ in the gas were on average 0.33 eV too low (21%), and its energies to free an H atom 0.48 eV too high (18%). Some of the measured barriers count from H₂ dissolved in the oxide, which could move that first error by 0.1 eV (6%) either way. Those are all in Si, SiGe, SiC or SiO₂, and no other material's, passivant's or step's energy was checked. In 162 cases drawn at random, a wider search from another seed found a top over 0.1 eV lower in r²SCAN for 11, by up to 1.05 eV (65% of its barrier). In 124 cases, VASP's r²SCAN barrier on the same structures differed by 0.01 eV on average (0.9%).", "notes": ["In HSE06 and r²SCAN the program warned that an end may lie above its minimum, which would make the barrier from it too low.", "In HSE06 the path from the end has to climb at least 0.83 eV out of a well past the top, which is more than its barrier. So no rate is given that way.", "In HSE06 the path passes a well of at least 0.83 eV, so it is more than one step, and only one of its tops was climbed.", "In HSE06 the path dips at least 0.83 eV under its start on that side of the top, so the barrier from that dip is higher.", "In r²SCAN the end lies under 0.03 eV below the top, and so is hardly a minimum.", "In r²SCAN the path from the end has to climb at least 0.90 eV out of a well past the top, which is more than its barrier. So no rate is given that way.", "In r²SCAN the path passes a well of at least 0.90 eV, so it is more than one step, and only one of its tops was climbed.", "In r²SCAN the path dips at least 0.90 eV under its start on that side of the top, so the barrier from that dip is higher."], "conventions": "The reaction energy is the end's less the start's. Each is this route's own local minimum, with the reactants or the products side by side, and their lowest form can lie well under it. Atoms keep their numbers in the clean stack, but for added ones and the site's own H, which follow those, and z runs across the layers. Each near atom is given in one periodic image, so a bond may cross the cell's edge. An IAO charge is an atom's charge in our DFT code's intrinsic atomic orbitals.", "bonds_in_HSE06": {"broken": ["As2–Al115", "As2–H248", "Al188–O249", "O249–H251"], "formed": ["As2–Al188", "As2–O249", "H248–H251"]}, "barrier_eV": {"HSE06": 1.19, "HISS": 1.28, "r²SCAN": 1.12, "r²SCAN+rVV10": 1.12, "RPBE": 0.84}, "reverse_barrier_eV": {"HSE06": 0.03, "HISS": 0.03, "r²SCAN": 0.02, "r²SCAN+rVV10": 0.02, "RPBE": 0.01}, "reaction_energy_eV": {"HSE06": 1.16, "HISS": 1.25, "r²SCAN": 1.1, "r²SCAN+rVV10": 1.1, "RPBE": 0.83}, "eV over the neutral passivated site alone and H₂O in the gas": {"start": {"HSE06": 0.04, "HISS": -0.06, "r²SCAN": -0.18, "r²SCAN+rVV10": -0.4, "RPBE": 0.68}, "top": {"HSE06": 1.24, "HISS": 1.23, "r²SCAN": 0.94, "r²SCAN+rVV10": 0.72, "RPBE": 1.53}, "end": {"HSE06": 1.21, "HISS": 1.2, "r²SCAN": 0.92, "r²SCAN+rVV10": 0.7, "RPBE": 1.51}}, "agreement_of_the_functionals": {"spread_of_the_barrier": "0.44 eV, or 37% of HSE06's barrier", "all_give_the_reaction_energy_one_sign": true}, "paths": {"HSE06": {"distance_along_it_angstrom": [0.0, 1.17, 3.53, 5.47, 7.34, 9.62, 10.54], "uncorrected_energy_eV": [0.0, -0.28, -0.83, -0.64, 0.58, 1.19, 1.16], "lengths_angstrom": {"As2–Al115": [2.74, 2.97, 3.02, 3.03, 3.28, 3.35, 3.32], "As2–Al188": [3.33, 3.43, 3.2, 3.17, 2.97, 2.59, 2.61], "As2–H248": [1.58, 2.33, 3.79, 4.23, 3.96, 3.65, 3.82], "As2–O249": [3.01, 3.28, 2.93, 2.96, 2.0, 1.86, 1.85], "Al188–O249": [1.89, 1.75, 1.75, 1.76, 1.84, 3.02, 3.14], "H248–H251": [1.48, 0.78, 0.75, 0.75, 0.76, 0.76, 0.75], "O249–H251": [0.98, 1.61, 2.4, 3.26, 3.21, 2.66, 2.23]}}, "r²SCAN": {"distance_along_it_angstrom": [0.0, 1.43, 3.23, 4.84, 6.47, 8.58, 9.32], "uncorrected_energy_eV": [0.0, -0.67, -0.9, -0.47, 0.46, 1.12, 1.1], "lengths_angstrom": {"As2–Al115": [2.76, 2.95, 3.02, 3.21, 3.23, 3.25, 3.31], "As2–Al188": [3.31, 3.37, 3.19, 3.03, 2.77, 2.6, 2.61], "As2–H248": [1.58, 2.75, 3.71, 4.26, 3.93, 3.83, 3.83], "As2–O249": [3.02, 3.27, 2.95, 2.49, 1.99, 1.86, 1.86], "Al188–O249": [1.89, 1.75, 1.76, 1.77, 1.89, 2.97, 3.13], "H248–H251": [1.46, 0.76, 0.75, 0.75, 0.75, 0.75, 0.75], "O249–H251": [0.99, 1.81, 2.27, 2.85, 2.65, 2.14, 2.23]}}}, "hydrogen's_vibrations_in_r²SCAN": {"moving_atoms_with_all_others_held": ["H248", "H251"], "harmonic_modes_per_cm": {"start": [656, 674, 893, 1172, 1762, 3072], "top": [343, 426, 514, 526, 637, 4228], "end": [284, 443, 462, 522, 623, 4244]}, "note": "The top's unstable mode needs atoms that are held here, so it isn't among these, and the top's zero-point term keeps a mode too many.", "zero_point_energy_to_add_eV": {"barrier": {"H": -0.096, "D": -0.068}, "reverse_barrier": {"H": 0.006, "D": 0.004}, "reaction_energy": {"H": -0.102, "D": -0.072}}}, "electrons_in_HSE06": {"gap of In₀.₅Ga₀.₅As, eV": 0.52, "start": {"iao_charges": {"H248": -0.09, "O249": -0.65, "H250": 0.38, "H251": 0.38, "As2": -0.16}}, "top": {"iao_charges": {"H248": 0.04, "O249": -0.73, "H250": 0.37, "H251": -0.02, "As2": 0.28}}, "end": {"iao_charges": {"H248": 0.02, "O249": -0.73, "H250": 0.36, "H251": 0.01, "As2": 0.28}}}, "ends_in_HSE06": {"start": [{"atom": "H248", "bonds_angstrom": {"As2": 1.583}}, {"atom": "O249", "bonds_angstrom": {"H251": 0.984, "H250": 0.987, "Al188": 1.886}, "bond_angles_degrees": [108.2, 113.1, 129.1]}, {"atom": "H250", "bonds_angstrom": {"O249": 0.987}}, {"atom": "H251", "bonds_angstrom": {"O249": 0.984}}, {"atom": "As2", "bonds_angstrom": {"H248": 1.583, "Ga12": 2.567, "In13": 2.613, "Al115": 2.74}, "bond_angles_degrees": [79.3, 81.4, 82.2, 88.1, 108.3, 164.8]}], "end": [{"atom": "H248", "bonds_angstrom": {"H251": 0.751}}, {"atom": "O249", "bonds_angstrom": {"H250": 0.968, "As2": 1.848}, "bond_angles_degrees": [106.7]}, {"atom": "H250", "bonds_angstrom": {"O249": 0.968}}, {"atom": "H251", "bonds_angstrom": {"H248": 0.751}}, {"atom": "As2", "bonds_angstrom": {"O249": 1.848, "Ga12": 2.507, "Al188": 2.611, "In13": 2.813}, "bond_angles_degrees": [87.7, 92.5, 96.8, 104.0, 124.2, 131.4]}]}, "near_atoms_in_HSE06_angstrom": {"start": {"H251": [-3.09, 0.88, 0.21], "H248": [-2.45, -0.24, 0.94], "H250": [-4.07, 2.09, -0.15], "O227": [1.15, 0.26, -2.21], "O249": [-3.47, 1.41, -0.53], "Ga16": [1.25, 0.56, 2.15], "Al142": [-0.57, 0.17, -2.6], "O175": [-1.99, -0.47, -1.76], "As7": [0.36, 2.43, 0.58], "As6": [2.86, -0.55, 0.65], "Al111": [1.13, 2.19, -1.9], "Al115": [-1.84, -2.22, -1.18], "O176": [-0.71, 1.92, -2.58], "As5": [0.18, -3.23, 0.6], "As21": [-0.31, -0.96, 3.48], "In13": [-1.94, -2.63, 2.29], "As2": [-3.58, -1.32, 0.73], "O112": [-0.48, -2.51, -2.4], "Al169": [2.39, -0.95, -2.67], "Al188": [-3.67, 0.4, -2.12], "In15": [-1.93, 3.43, 1.87], "Al152": [-2.05, 2.97, -3.04], "O163": [-3.46, 1.92, -3.04], "O127": [-2.89, -3.31, -2.14], "As3": [4.77, 1.07, 0.78], "In31": [-2.02, 0.39, 4.97], "As20": [-3.56, 1.78, 3.36], "O160": [-2.54, 4.5, -2.29], "Ga12": [-5.11, 0.12, 2.21], "O231": [-5.58, 0.62, -2.29], "As4": [-4.2, 4.17, 0.85], "Al218": [-4.17, 4.62, -1.47], "Al240": [-5.14, 2.38, -3.65], "O131": [-5.47, 3.79, -2.37], "As1": [-5.85, -3.68, 0.68]}, "top, those over 0.1 Å from the start": {"H251": [0.0, 0.0, 0.0], "H248": [0.01, -0.72, 0.22], "H250": [-1.53, 0.64, 0.77], "O249": [-2.39, 1.01, 0.57], "Ga16": [1.29, 0.82, 2.18], "O175": [-1.89, -0.67, -1.8], "As7": [0.4, 2.62, 0.55], "As6": [2.93, -0.29, 0.71], "Al115": [-1.63, -2.41, -1.3], "As5": [0.1, -3.2, 0.52], "As21": [-0.39, -0.73, 3.39], "In13": [-2.08, -2.23, 2.0], "As2": [-3.61, -0.4, 0.52], "O112": [-0.39, -2.72, -2.55], "Al188": [-3.68, 0.14, -2.02], "In15": [-2.02, 3.45, 1.78], "Al152": [-2.09, 2.86, -2.92], "O163": [-3.46, 1.77, -2.74], "O127": [-2.84, -3.42, -2.09], "As3": [4.78, 1.35, 0.8], "In31": [-2.07, 0.55, 4.99], "As20": [-3.6, 2.04, 3.51], "O160": [-2.59, 4.41, -2.19], "Ga12": [-5.15, 0.56, 2.25], "As4": [-4.35, 4.16, 0.93], "Al218": [-4.23, 4.53, -1.39], "Al240": [-5.14, 2.24, -3.51], "O131": [-5.51, 3.7, -2.33], "As1": [-6.84, -4.44, 0.52]}, "end, those over 0.1 Å from the start": {"H251": [-0.37, -0.08, 0.02], "H248": [0.21, -0.56, 0.03], "H250": [-1.73, 0.63, 1.45], "O249": [-2.26, 0.88, 0.68], "Ga16": [1.27, 0.8, 2.16], "O175": [-1.9, -0.67, -1.82], "As7": [0.39, 2.61, 0.55], "As6": [2.92, -0.32, 0.7], "Al115": [-1.63, -2.39, -1.28], "As21": [-0.41, -0.75, 3.36], "In13": [-2.07, -2.3, 1.96], "As2": [-3.58, -0.41, 0.52], "O112": [-0.38, -2.71, -2.54], "Al188": [-3.67, 0.15, -2.02], "In15": [-2.01, 3.51, 1.79], "Al152": [-2.07, 2.87, -2.92], "O163": [-3.45, 1.78, -2.74], "O127": [-2.83, -3.41, -2.09], "As3": [4.78, 1.33, 0.79], "In31": [-2.07, 0.54, 4.98], "As20": [-3.6, 2.04, 3.5], "O160": [-2.57, 4.41, -2.19], "Ga12": [-5.14, 0.54, 2.23], "As4": [-4.34, 4.15, 0.92], "Al218": [-4.22, 4.54, -1.39], "Al240": [-5.13, 2.25, -3.51], "As1": [-6.84, -4.44, 0.52]}}, "other_routes_in_r²SCAN": ["Its top lies 0.91 eV under the given one's, and in it As1–As2 also forms and As2–O249 doesn't change as named."], "run_times": ["r²SCAN relaxation in our DFT code (247 atoms): 162 s on 16 vCPUs (AMD EPYC).", "r²SCAN single point with a search for lower states in our DFT code (247 atoms): 108 s on 32 vCPUs (AMD EPYC).", "sketches of the reaction's routes from a model of springs: 4 s on 2 vCPUs (Intel Xeon).", "searches for saddles and their ends with a learned potential, and not DFT (250 atoms): 210 s on one shared H100.", "r²SCAN single point in our DFT code, 3 runs (250 atoms): 120 to 345 s each on 16 vCPUs (AMD EPYC, AMD EPYC 9755, Intel Xeon).", "r²SCAN relaxation of a reaction's end in our DFT code, 4 runs (250 atoms): 289 to 438 s each on 16 vCPUs (AMD EPYC, AMD EPYC 9755, Intel Xeon).", "r²SCAN elastic band in our DFT code, 2 runs (250 atoms): 948 to 3,528 s each on 32 vCPUs (Intel Xeon).", "r²SCAN relaxation of a reaction's end in our DFT code, 2 runs (250 atoms): 14 to 15 s each on one H100.", "r²SCAN single point with a search for lower states in our DFT code, 3 runs (250 atoms): 15 to 18 s each on one H100.", "HSE06 relaxation in our DFT code (247 atoms): 280 s on 32 vCPUs (AMD EPYC).", "HSE06 single point with a search for lower states in our DFT code (247 atoms): 54 s on one H200.", "HSE06 relaxation of a reaction's end in our DFT code, 2 runs (250 atoms): 23 to 39 s each on one H100.", "HSE06 elastic band in our DFT code (250 atoms): 266 s on one H100.", "HSE06 single point with a search for lower states in our DFT code, 3 runs (250 atoms): 54 to 63 s each on one H100.", "HISS single point with a search for lower states in our DFT code, 3 runs (250 atoms): 69 to 117 s each on one H100.", "HISS single point with a search for lower states in our DFT code (247 atoms): 81 s on one H200.", "RPBE single point with a search for lower states in our DFT code, 3 runs (250 atoms): 13 to 19 s each on one H100.", "RPBE single point with a search for lower states in our DFT code (247 atoms): 78 s on 32 vCPUs (AMD EPYC).", "r²SCAN+rVV10 single point with a search for lower states in our DFT code, 3 runs (250 atoms): 15 to 23 s each on one H100.", "r²SCAN+rVV10 single point with a search for lower states in our DFT code (247 atoms): 88 s on 32 vCPUs (AMD EPYC).", "r²SCAN displacements of hydrogen in our DFT code, 3 runs (250 atoms): 411 to 1,277 s each on 16 vCPUs (AMD EPYC, Intel Xeon)."]}